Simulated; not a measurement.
{"formula": "SrCd2Sb2", "space_group": "P-3m1", "property": "relaxed structure and ground state", "method": {"name": "AM05", "program": "VASP 6.6.1", "in_general": "The crystal is relaxed with density functional theory in VASP, a plane-wave PAW code, using AM05, a GGA functional, with spin. DFT starts from a learned potential's guess (PET-MAD or PET-OMat) where that lies near the starting structure, and from the starting structure too where the guess goes far. A few collinear magnetic orders are tried wherever a moment survives, and the relaxation keeps the starting symmetry unless such an order lowers it. All this is at 0 K, for perfectly ordered crystals, without zero-point energy, spin–orbit coupling, a Hubbard U or long-range dispersion forces. VASP gives the energies, forces and stresses, and our own optimiser moves the atoms and the cell, with the stress corrected for the finite cutoff."}, "structure": {"cell": {"a": 4.718, "c": 7.749}, "sites": [["Sr", "1a", 0, 0, 0], ["Cd", "2d", "1/3", "2/3", 0.3681], ["Sb", "2d", "1/3", "2/3", 0.7497]], "relaxed_in": "AM05", "starting_structure": "a measured one from the Crystallography Open Database", "before_relaxation": {"space_group": "P-3m1", "cell": {"a": 4.709, "c": 7.822}, "sites": [["Sr", "1a", 0, 0, 0], ["Cd", "2d", "1/3", "2/3", 0.3692], ["Sb", "2d", "1/3", "2/3", 0.7492]]}}, "values": {"volume_Å3_per_atom": 29.87, "density_g_per_cm3": 6.18, "formation_energy_eV_per_atom": -0.492, "band_gap_eV": 0.0, "magnetic_order": "none"}, "measured": ["Measured at an unlisted temperature: a = 4.709 Å and c = 7.822 Å (Zeitschrift für Naturforschung B 33, 382, 1978; COD 7221362). The relaxed volume is 0.6% smaller. In the measured cell, the relaxed fractional coordinates put every atom within 0.01 Å of its measured place."], "notes_on_the_results": {"notes": ["Relaxed SrCd₂Sb₂: space group P-3m1, 5 atoms in the primitive cell, 29.87 Å³ per atom, 6.18 g/cm³", "Neighbours: Sr has 6 Sb at 3.34 Å and 6 Cd at 3.94 Å. Cd has 4 Sb (3 at 2.87 and 1 at 2.96 Å), 3 Cd at 3.41 Å and 3 Sr at 3.94 Å. Sb has 4 Cd (3 at 2.87 and 1 at 2.96 Å) and 3 Sr at 3.34 Å.", "Formation energy: −0.492 eV per atom, from fcc Sr (space group Fm-3m), hcp Cd (space group P6_3/mmc) and rhombohedral Sb (space group R-3m).", "Magnetism: no moments. No lower state came from starting with parallel spins.", "Band gap (AM05): none, or under 0.05 eV, as the valence and conduction bands touch or nearly do. The density of states at the Fermi level, averaged over about 0.1 eV, is under 0.02 per eV per atom."]}, "run_times": {"this_calculation": ["VASP, AM05 single point, 4 runs (5 atoms): from 19 s (36 k-points, spin-polarised, light settings) to 55 s (196 k-points, spin-polarised, light settings) on 16 vCPUs, summing to 2.4 min.", "The learned potential PET-OMat, finite-difference Hessian to precondition DFT's relaxation, 2 runs (5 atoms): 9 s each on 4 vCPUs (AMD EPYC).", "VASP, AM05 relaxation, 2 runs (5 atoms, 3 steps): 47 s (75 k-points) and 2.3 min (196 k-points) on 16 vCPUs (AMD EPYC).", "VASP, AM05 single point with band energies (5 atoms, 375 k-points, bands at 482 k-points): 5.1 min on 16 vCPUs (AMD EPYC).", "Together these used 2.8 vCPU-hours."]}}